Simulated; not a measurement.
{"formula": "BaGeF6", "space_group": "R-3", "property": "refractive index and optical absorption", "method": {"name": "r²SCAN by independent particles, moved to HSE06's gap, without excitons, local fields, phonons or spin–orbit coupling", "program": "dft", "known_error": "In our tests on 54 crystals with direct gaps over 1.2 eV, it missed the refractive index measured below the gap by 3% on average, while Abbe numbers were about a quarter too high, and absorption near the edge was often only half the measured."}, "notes": ["The onsets rest on HSE06's gap, which is too narrow in such halides, and leave out excitons, which lower a real edge and so take back part of that error. In our tests on five, that gap lay from 1.5 eV under the measured edge of absorption to 0.3 above it.", "The remaining notes are on the crystal's structure and ground state.", "The gap of a halide in r²SCAN is typically 25 to 35% too narrow, by our tests."], "structure": {"cell": {"a": 7.292, "c": 7.108}, "sites": [["Ba", "3a", 0, 0, 0], ["Ge", "3b", 0, 0, 0.5], ["F", "18f", 0.0795, 0.2257, 0.6515]], "relaxed_in": "r²SCAN", "starting_structure": "a calculated one from the Alexandria database"}, "values": {"refractive_index_at_long_wavelengths": 1.49, "electronic_permittivity": 2.22, "refractive_index_at_589_nm": 1.5, "refractive_index_at_589_nm_by_polarisation": {"across c": 1.49, "along c": 1.51}, "birefringence_at_long_wavelengths": 0.018, "birefringence_at_589_nm": 0.018, "abbe_number": 110, "onset_of_direct_absorption_at_1_per_μm_eV": 9.15, "onset_above_band_gap_eV": 0.44, "onset_of_direct_absorption_at_10_per_μm_eV": 9.65, "direct_absorption_at_589_nm_per_μm": 0, "efficiency_of_an_ideal_solar_cell_0.5_μm_thick_by_direct_absorption_percent": 0.0}, "ground_state": {"method": "r²SCAN", "program": "dft", "energy_above_hull_meV_per_atom": 0, "magnetic_order": "none"}, "notes_on_the_results": {"notes": ["Every transition is moved up by 1.50 eV, which makes the least direct gap 8.71 eV, as in HSE06. That is also its band gap.", "The transition across r²SCAN's least direct gap, at Γ, is forbidden or nearly so: its Kane energy 2|p|²/m is under 0.01 eV. The first transition at that point whose mean Kane energy is 1 eV or more lies 0.43 eV higher.", "Direct absorption that is under 1 per μm, but can still matter in a thick piece, begins at the least direct gap of 8.71 eV.", "Some polarisation reaches 1 per μm at 9.14 eV, and at 9.50 eV all of them do, a spread of 0.36 eV. By axis, it is first reached at 9.14 eV across c and 9.50 eV along c.", "Up to 16 eV, the mean ε₂, smoothed, has peaks of 1.4 at 10.8 eV and 4.1 at 13.5 eV."]}, "run_times": {"this_property": ["HSE06 single point with band energies (8 atoms, 54 k-points, bands at 2 k-points): 12 s on 16 vCPUs (AMD EPYC).", "r²SCAN single point with independent-particle optics, 2 runs (8 atoms, 160 k-points): 9 s (1 k-point for the optics, 24 empty bands) and 3.7 min (33 empty bands) on 4 vCPUs (AMD EPYC).", "Together these used 19 vCPU-minutes."]}}